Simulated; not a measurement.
{"formula": "Y7Sc", "space_group": "Fm-3m", "property": "electric field gradients and quadrupole couplings", "method": {"name": "r²SCAN", "program": "dft", "known_error": "In our tests on 74 crystals, none a known magnet or with a U, 83 quadrupole couplings lay typically 10% from the measured ones, but small ones can be far off, and in four salts with nearly degenerate d orbitals Fe's Mössbauer splittings were mostly 1.6 to 3 times too large."}, "notes": ["The gradients are for atoms at rest. Vzz is the tensor's principal value of largest size. A coupling is the size of eQVzz/h, for the isotope's tabulated quadrupole moment Q (Stone, IAEA, INDC(NDS)-0833, 2021). A site's number counts its element's sites in the structure's order."], "caution": "Some of these results are doubtful; see the notes after them.", "structure": {"cell": {"a": 10.166}, "sites": [["Y", "4a", 0, 0, 0], ["Y", "24d", 0, 0.25, 0.25], ["Sc", "4b", 0.5, 0.5, 0.5]], "relaxed_in": "r²SCAN", "starting_structure": "a calculated one from the Alexandria database"}, "values": {"sites": {"Y1": {"Vzz_1e21_V_per_m2": 0.56, "asymmetry": 0.0, "Vzz_axis": "along ⟨111⟩"}, "Y2": {"Vzz_1e21_V_per_m2": 1.72, "asymmetry": 0.62, "Vzz_axis": "at 32° to its shortest bond (to Y)"}, "Sc": {"Vzz_1e21_V_per_m2": 0.3, "asymmetry": 0.0, "isotope": "45Sc", "quadrupole_coupling_size_MHz": 1.62, "highest_NQR_line_MHz": 0.348}}}, "ground_state": {"method": "r²SCAN", "program": "dft", "energy_above_hull_meV_per_atom": 76, "magnetic_order": "antiferromagnetic"}, "notes_on_the_results": {"notes": ["The structure's symmetry would allow no gradient at Y1, but the magnetic order, or a distortion too slight to be shown, breaks that symmetry.", "At Sc, a coarser mesh of k-points may change the gradient by up to a quarter, or by 0.04 × 10²¹ V/m² where it is small.", "The gradients are those of the magnetic state, whose order, uneven filling of the orbitals or slight distortion can give a site a gradient or an asymmetry that the structure's symmetry forbids. Where it makes a site's atoms differ, the largest is given. Vzz runs from +0.88 to +1.72 at Y2. An NQR line leaves out the hyperfine field of that order, which would split it.", "The remaining notes are on the crystal's structure and ground state.", "Only some starts reach its moments, and DFT often gives such a metal moments that the real one lacks, so this one's may not be real.", "In its magnetic order, a distortion strains the crystal by up to 0.2%, which is averaged out in the structure that is given."]}, "run_times": {"this_property": ["r²SCAN single point with electric field gradients, 2 runs (16 atoms, spin-polarised): 52 s (196 k-points) and 91 s (392 k-points) on 16 vCPUs (AMD EPYC)."]}}